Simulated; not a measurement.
{"material": "amorphous SiO₂/largely crystalline HfO₂ with an oxide layer of 75% Ce and 25% V", "family": "dipole layers between amorphous silica and largely crystalline hafnia", "design": {"dopant": "V", "codopant": "Ce", "share": 75}, "added_cations_1e14_per_cm2": {"Ce": 5.44, "V": 1.81}, "method": "Learned potentials made this structure. NEP89 quenched the two films, and PET-MAD relaxed them, and then, with every mass set to 25 u, melted the middle of the stack at 5000 K, held it at 3200 K for 4.5 ps, cooled it to 1400 K in 9 ps and then to 100 K, and relaxed it. r²SCAN at 500 eV (PAW, Γ point, dipole correction) then relaxed it for up to 12 steps, towards 0.12 eV/Å. Atoms tagged 0 stayed where the potentials put them, and those tagged 2 moved as one body. The undoped stacks' and crystalline oxides' values were calculated beforehand in the DFT code, with the same PAW files. A threshold shift is the vacuum step of a blank, which is the same stack with a layer of HfO₂, less this stack's.", "check_against_measurements": "This method missed its check: for six elements, differences between mean shifts were 0.32 V off, where 0.25 was allowed and predicting no change gives 0.44. That supports a large change's direction, and not its size. The other quantities are unchecked. No measured shift was compared for Ce. No measured shift was compared for V.", "limits": "There is no silicon channel, gate metal or fixed charge, and the layer was put at the interface by hand. The potentials have no explicit long-range electrostatics. PET-MAD's energies favour large dipoles more than r²SCAN's do, so it probably exaggerates differences between layers. The slab's free faces can set its gap. The melt's height is fixed by an assumed volume for each oxide, which the added thickness mostly repeats.", "note": "This is one small glass. Its step scatters from glass to glass by 0.6 to 1.2 V, depending on the layer, so only the mean of many is a prediction. A state's shares are as the DFT code divides it among the atoms, and another division would give other shares.", "zero_of_the_shifts": "The blank only adds HfO₂ to HfO₂, which should shift nothing, yet its vacuum step lies 0.26 ± 0.05 V from that of the stack with no layer, for an unknown cause. So the zero of these shifts is unsure by about that much, and those from the blank were mostly more negative than the measured ones.", "threshold_shift_of_all_cells_V": {"mean": -0.461, "standard_error": 0.061, "cells": 122, "mean_from_the_stack_with_no_layer": -0.198}, "r2SCAN": {"vacuum_step_hafnia_less_silica_eV": -1.089, "slab_gap_eV": 1.823, "highest_filled_state_shares": {"O": 0.95, "Si": 0.0, "Hf": 0.05, "V": 0.0, "Ce": 0.0}, "lowest_empty_state_shares": {"O": 0.05, "Si": 0.0, "Hf": 0.0, "V": 0.02, "Ce": 0.94}, "threshold_shift_V": -0.504, "largest_force_left_eV_per_angstrom": 0.578, "dopants": {"Ce": {"effective_coordination_number": 4.66, "oxygen_bond_angstrom": 2.21, "share_of_its_oxygens_on_Si": 0.1, "share_of_its_oxygens_on_Hf": 0.5}, "V": {"effective_coordination_number": 3.5, "oxygen_bond_angstrom": 1.708, "share_of_its_oxygens_on_Si": 0.0, "share_of_its_oxygens_on_Hf": 0.38}}, "Si_O_Si_bridges": 47, "oxygens_on_one_Si": 2, "O_O_bonds": 0}, "structure_from_the_learned_potentials": {"cell_angstrom": [10.5, 10.5, 30.0], "elements": "O O O Si O O Si O O Si Si Si O O Si Si O Si O Si O Si Si Si O O Si O Si O O O Si Si O O Si O O Si O O Si O O O O O O O O O O Si O Si Si O O Si O O O O O O O O Si O O O O O O O Hf Hf Hf Hf Hf Hf O Hf O Hf O O O O Hf O Hf O O O Hf O O Hf O O O O O O Hf Hf O O O O Hf Hf O O O O O O O O O O Hf O O O O O Hf Hf Hf Hf O Hf O Hf O O O O O Hf V O O Ce O Ce O Ce O Ce O Ce O O Ce O O O O O V O O O O", "tags": "1001000010000011101111011111001000101000010000101111001100011000011101012112222121111112122211222211221111112121212121112122212122112222121212211111111111111111111111111", "positions_angstrom": [[1.424, 10.276, 12.969], [1.394, 6.51, 7.679], [8.62, 4.161, 5.422], [0.396, 6.608, 11.301], [8.257, 10.079, 8.962], [5.277, 7.773, 5.894], [3.845, 8.242, 6.462], [9.301, 0.424, 6.86], [5.077, 8.377, 10.374], [4.896, 7.31, 9.172], [1.675, 0.043, 9.048], [8.517, 4.153, 8.55], [9.757, 8.275, 7.593], [2.667, 0.768, 8.01], [8.382, 9.993, 10.639], [6.987, 2.28, 11.311], [5.637, 2.366, 12.23], [6.628, 7.547, 6.748], [4.24, 5.983, 9.854], [2.684, 0.248, 12.068], [4.039, 2.237, 10.152], [7.38, 7.676, 12.593], [4.367, 3.67, 6.465], [4.628, 8.355, 11.942], [9.869, 10.095, 11.325], [8.0, 3.438, 11.87], [8.357, 4.985, 11.461], [0.384, 7.879, 12.332], [2.022, 5.938, 6.297], [6.277, 7.185, 8.315], [7.885, 8.572, 11.302], [3.202, 4.806, 6.33], [3.911, 0.792, 7.0], [8.727, 9.536, 7.511], [6.532, 2.615, 9.778], [3.847, 7.892, 8.066], [0.036, 9.446, 12.684], [3.892, 2.138, 6.042], [4.679, 3.568, 8.054], [0.535, 7.675, 8.4], [0.061, 2.708, 6.591], [7.351, 6.078, 12.144], [7.195, 4.681, 6.092], [7.486, 8.92, 6.68], [1.434, 8.998, 8.644], [0.747, 5.16, 5.58], [8.534, 3.599, 15.568], [3.81, 9.864, 6.219], [10.484, 7.147, 9.829], [7.572, 0.769, 11.272], [5.901, 8.244, 12.899], [3.046, 1.784, 12.436], [7.202, 4.192, 7.63], [10.064, 4.243, 6.242], [9.857, 5.47, 11.814], [3.409, 5.755, 11.255], [5.148, 2.332, 8.983], [7.341, 6.294, 6.031], [0.371, 0.977, 8.846], [4.129, 2.724, 11.7], [2.215, 0.096, 10.541], [2.702, 7.331, 5.707], [9.688, 4.899, 7.693], [8.979, 2.593, 8.667], [5.714, 4.137, 5.614], [1.808, 5.84, 11.115], [3.831, 4.305, 11.828], [8.221, 5.001, 9.862], [9.943, 1.676, 7.715], [3.764, 7.011, 12.216], [5.21, 1.019, 7.996], [3.915, 9.74, 12.292], [9.991, 0.779, 24.578], [3.063, 7.506, 16.453], [8.208, 9.488, 18.896], [1.242, 3.172, 22.562], [2.994, 4.589, 23.043], [1.241, 1.927, 24.15], [8.247, 7.171, 24.153], [10.017, 5.563, 19.234], [6.493, 4.59, 23.043], [8.274, 2.853, 20.496], [4.835, 9.42, 18.949], [8.257, 8.147, 20.439], [3.286, 0.343, 14.729], [2.955, 0.258, 19.213], [10.004, 0.004, 16.948], [8.253, 8.421, 22.571], [5.373, 2.938, 15.881], [1.243, 5.7, 22.763], [9.994, 9.835, 23.056], [1.245, 8.421, 22.57], [1.251, 2.84, 20.4], [10.012, 7.035, 20.733], [9.997, 8.468, 24.532], [2.993, 8.47, 24.526], [8.243, 1.924, 24.148], [2.991, 3.222, 24.518], [2.981, 4.301, 20.845], [6.531, 5.556, 19.118], [9.992, 3.22, 24.523], [4.742, 0.451, 22.759], [9.935, 9.557, 20.875], [8.273, 6.666, 19.009], [6.516, 9.566, 20.906], [4.818, 4.293, 18.966], [4.747, 8.126, 20.487], [2.942, 5.467, 19.125], [4.744, 5.704, 22.755], [1.217, 4.156, 18.894], [6.49, 3.221, 24.514], [8.153, 4.129, 18.955], [2.991, 9.838, 23.052], [6.55, 0.286, 19.197], [2.998, 6.027, 24.571], [6.514, 4.313, 20.897], [8.245, 0.448, 22.764], [10.014, 1.731, 20.607], [9.978, 4.277, 20.883], [3.034, 1.783, 20.623], [2.992, 0.781, 24.574], [8.092, 7.751, 14.032], [1.24, 0.449, 22.765], [4.74, 3.177, 22.56], [6.492, 9.838, 23.051], [6.498, 1.749, 20.65], [6.494, 6.027, 24.57], [3.164, 9.989, 17.23], [8.248, 3.172, 22.562], [8.245, 5.7, 22.759], [10.034, 0.227, 19.114], [4.774, 2.899, 20.412], [4.741, 1.927, 24.144], [4.746, 7.174, 24.15], [9.993, 6.025, 24.575], [9.994, 4.587, 23.048], [2.988, 4.018, 14.691], [1.244, 7.172, 24.154], [4.793, 1.432, 18.757], [6.495, 8.469, 24.523], [3.033, 9.558, 20.898], [4.744, 8.426, 22.567], [6.49, 0.781, 24.572], [1.256, 8.082, 20.464], [4.177, 8.288, 17.277], [1.272, 1.414, 18.82], [6.414, 7.017, 20.593], [8.454, 5.929, 15.552], [3.067, 6.993, 20.61], [1.286, 0.43, 15.586], [8.252, 1.544, 18.824], [7.391, 3.009, 17.023], [3.014, 4.897, 17.09], [4.729, 0.673, 16.08], [9.878, 9.761, 14.14], [0.824, 4.27, 15.962], [0.543, 2.228, 15.273], [4.654, 6.905, 18.565], [8.365, 9.5, 15.87], [8.801, 7.786, 16.616], [5.393, 8.788, 16.233], [6.799, 0.601, 16.877], [1.231, 9.451, 19.037], [1.248, 6.661, 18.942], [3.757, 3.668, 16.092], [9.902, 5.28, 17.189], [10.338, 5.492, 14.669], [2.961, 2.242, 16.6], [6.857, 5.226, 17.014]]}, "structure_after_r2SCAN": {"cell_angstrom": [10.5, 10.5, 30.0], "elements": "O O O Si O O Si O O Si Si Si O O Si Si O Si O Si O Si Si Si O O Si O Si O O O Si Si O O Si O O Si O O Si O O O O O O O O O O Si O Si Si O O Si O O O O O O O O Si O O O O O O O Hf Hf Hf Hf Hf Hf O Hf O Hf O O O O Hf O Hf O O O Hf O O Hf O O O O O O Hf Hf O O O O Hf Hf O O O O O O O O O O Hf O O O O O Hf Hf Hf Hf O Hf O Hf O O O O O Hf V O O Ce O Ce O Ce O Ce O Ce O O Ce O O O O O V O O O O", "tags": "1001000010000011101111011111001000101000010000101111001100011000011101012112222121111112122211222211221111112121212121112122212122112222121212211111111111111111111111111", "positions_angstrom": [[1.48, 10.252, 12.999], [1.394, 6.51, 7.679], [8.62, 4.161, 5.422], [0.411, 6.622, 11.306], [8.257, 10.079, 8.962], [5.277, 7.773, 5.894], [3.845, 8.242, 6.462], [9.301, 0.424, 6.86], [5.15, 8.336, 10.389], [4.896, 7.31, 9.172], [1.675, 0.043, 9.048], [8.517, 4.153, 8.55], [9.757, 8.275, 7.593], [2.667, 0.768, 8.01], [8.439, 10.002, 10.617], [7.023, 2.276, 11.274], [5.682, 2.332, 12.202], [6.628, 7.547, 6.748], [4.211, 5.987, 9.833], [2.718, 0.214, 12.052], [4.062, 2.216, 10.166], [7.436, 7.638, 12.549], [4.367, 3.67, 6.465], [4.7, 8.309, 11.954], [9.989, 10.089, 11.146], [8.009, 3.468, 11.804], [8.315, 5.019, 11.416], [0.46, 7.913, 12.295], [2.022, 5.938, 6.297], [6.277, 7.185, 8.315], [7.967, 8.591, 11.314], [3.202, 4.806, 6.33], [3.911, 0.792, 7.0], [8.727, 9.536, 7.511], [6.55, 2.609, 9.75], [3.847, 7.892, 8.066], [0.075, 9.492, 12.562], [3.892, 2.138, 6.042], [4.679, 3.568, 8.054], [0.535, 7.675, 8.4], [0.061, 2.708, 6.591], [7.24, 6.095, 11.98], [7.195, 4.681, 6.092], [7.486, 8.92, 6.68], [1.434, 8.998, 8.644], [0.747, 5.16, 5.58], [9.144, 3.431, 14.558], [3.81, 9.864, 6.219], [10.492, 7.113, 9.823], [7.66, 0.787, 11.272], [5.989, 8.272, 12.92], [3.075, 1.747, 12.444], [7.202, 4.192, 7.63], [10.064, 4.243, 6.242], [9.781, 5.568, 11.908], [3.418, 5.736, 11.246], [5.148, 2.332, 8.983], [7.341, 6.294, 6.031], [0.371, 0.977, 8.846], [4.162, 2.699, 11.718], [2.221, 0.098, 10.536], [2.702, 7.331, 5.707], [9.688, 4.899, 7.693], [8.979, 2.593, 8.667], [5.714, 4.137, 5.614], [1.808, 5.83, 11.142], [3.814, 4.274, 11.795], [8.282, 5.053, 9.826], [9.943, 1.676, 7.715], [3.848, 6.958, 12.225], [5.21, 1.019, 7.996], [3.922, 9.672, 12.213], [10.918, 0.208, 24.084], [4.189, 7.174, 15.715], [9.07, 8.926, 18.342], [2.169, 2.601, 22.068], [3.921, 4.018, 22.549], [2.169, 1.356, 23.656], [9.174, 6.6, 23.659], [10.926, 5.026, 18.693], [7.421, 4.019, 22.549], [9.209, 2.312, 20.021], [5.736, 8.986, 18.54], [9.153, 7.588, 19.929], [4.004, 0.276, 14.539], [3.911, -0.279, 18.815], [10.878, -0.424, 16.586], [9.18, 7.85, 22.076], [6.459, 2.532, 15.67], [2.17, 5.129, 22.269], [10.921, 9.264, 22.562], [2.172, 7.85, 22.076], [2.189, 2.348, 19.89], [10.918, 6.47, 20.214], [10.924, 7.897, 24.038], [3.92, 7.899, 24.032], [9.17, 1.353, 23.654], [3.918, 2.651, 24.024], [3.913, 3.76, 20.356], [7.495, 4.986, 18.564], [10.919, 2.649, 24.029], [5.669, -0.12, 22.265], [10.819, 8.984, 20.372], [9.207, 6.146, 18.468], [7.468, 9.011, 20.416], [5.706, 3.827, 18.442], [5.668, 7.607, 19.996], [3.864, 5.002, 18.672], [5.672, 5.133, 22.261], [2.178, 3.681, 18.367], [7.418, 2.65, 24.02], [9.076, 3.573, 18.451], [3.918, 9.267, 22.558], [7.465, -0.18, 18.764], [3.925, 5.456, 24.077], [7.44, 3.76, 20.373], [9.172, -0.123, 22.27], [11.006, 1.204, 20.158], [10.91, 3.742, 20.348], [3.936, 1.262, 20.147], [3.92, 0.21, 24.08], [8.305, 7.474, 13.888], [2.168, -0.122, 22.271], [5.667, 2.606, 22.066], [7.42, 9.268, 22.557], [7.411, 1.23, 20.214], [7.422, 5.456, 24.076], [4.101, 9.56, 16.805], [9.176, 2.601, 22.068], [9.172, 5.13, 22.265], [10.948, -0.285, 18.698], [5.694, 2.409, 19.915], [5.668, 1.356, 23.65], [5.673, 6.603, 23.655], [10.921, 5.454, 24.081], [10.922, 4.016, 22.554], [4.211, 3.569, 14.386], [2.172, 6.601, 23.66], [5.719, 0.956, 18.317], [7.423, 7.898, 24.029], [3.958, 9.0, 20.441], [5.671, 7.855, 22.073], [7.418, 0.21, 24.078], [2.147, 7.537, 19.968], [5.122, 7.895, 16.776], [2.199, 0.899, 18.247], [7.316, 6.465, 20.023], [9.41, 5.61, 14.862], [3.962, 6.466, 20.137], [2.192, 0.392, 15.707], [9.217, 0.98, 18.447], [8.798, 2.677, 16.323], [4.026, 4.692, 16.63], [5.665, 0.367, 15.725], [9.621, 9.809, 13.804], [1.982, 4.186, 15.544], [1.222, 2.173, 15.457], [5.479, 6.524, 18.034], [9.0, 9.017, 15.77], [10.017, 7.26, 15.986], [6.474, 8.513, 15.938], [7.751, 0.279, 16.49], [2.178, 8.957, 18.592], [2.135, 6.165, 18.376], [4.892, 3.348, 15.854], [10.642, 4.551, 16.627], [11.488, 5.338, 14.248], [3.991, 2.018, 16.436], [7.839, 4.73, 16.525]]}, "run_times": ["melt and quench of 2 cells with the learned potential PET-MAD, 64 runs (169 atoms): 2,076 to 7,426 s each on 4 vCPUs (AMD EPYC, Intel Xeon).", "r²SCAN relaxation, 126 runs (169 atoms): 527 to 4,284 s each on 16 vCPUs (AMD EPYC, Intel Xeon).", "HSE06 single point, 4 runs (169 atoms): 1,064 to 1,341 s each on 16 vCPUs (AMD EPYC, Intel Xeon).", "r²SCAN relaxation, with no result as it passed its time limit: 21,604 s on 16 vCPUs (Intel Xeon)."]}